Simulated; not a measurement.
{"formula": "Ti3Mn2Ge3", "space_group": "P6_3/mcm", "property": "relaxed structure and formation energy", "method": {"name": "r²SCAN", "program": "dft", "known_error": "On magnetic metals in our tests, it missed measured formation enthalpies by 0.08 eV per atom and volumes by 2% on average. Its competing phases and elements may have used any of our builds. Put on one zero, their energies agreed within 0.13 meV per atom in nine of ten, but about one magnetic run in fifty ended in another state."}, "notes": ["A learned potential took the relaxation's first steps, and DFT finished it. No distortion of lower symmetry was looked for, except any that an order of spins or orbitals brings, so the crystal may be unstable against one.", "The hull is built from a list of measured and predicted phases of these elements, in the same method. Most of those were relaxed by a learned potential and then loosely by DFT, which in a few left the potential's cell as it was.", "In our tests the cohesive energies of 22 transition metals missed by 0.4 eV per atom on average, and a compound carries its elements' errors in proportion.", "The states at the Fermi level are averaged over about 0.1 eV.", "The formation energy is relative to ω-Ti (lower in r²SCAN than its usual form), antiferromagnetic δ-Mn (lower in r²SCAN than its usual form) and diamond Ge.", "Our list of phases has no other structure of this formula, so none was compared.", "r²SCAN can give a metal moments that are too large, or that the real one lacks, and can choose the wrong order."], "caution": "Some of these results are doubtful; see the notes after them.", "structure": {"cell": {"a": 7.384, "c": 5.142}, "sites": [["Ti", "6g", 0.2461, 0, 0.25], ["Mn", "4d", "1/3", "2/3", 0], ["Ge", "6g", 0.6044, 0, 0.25]], "relaxed_in": "r²SCAN", "before_relaxation": {"source": "a calculated one from the Alexandria database", "space_group": "P6_3/mcm", "cell": {"a": 7.335, "c": 5.026}, "sites": [["Ti", "6g", 0.2426, 0, 0.25], ["Mn", "4d", "1/3", "2/3", 0], ["Ge", "6g", 0.6002, 0, 0.25]]}}, "values": {"formation_energy_eV_per_atom": -0.519, "energy_above_hull_meV_per_atom": 83, "cohesive_energy_eV_per_atom": 4.54, "band_gap_eV": 0.0, "states_at_fermi_level_per_eV_per_atom": 0.36, "unenhanced_sommerfeld_coefficient_mJ_per_K2_per_mol_of_atoms": 0.86, "density_g_per_cm3": 6.45, "volume_Å3_per_atom": 15.18, "magnetic_order": "antiferromagnetic", "kind_of_order_is_decided_in_this_method": true, "net_moment_μB_per_formula_unit": 0.0, "dimensions_of_bonding": 3, "is_polar": false, "nearest_neighbours_Å": {"Ti–Ge": 2.56, "Mn–Mn": 2.57}, "neighbours": {"Ti": "5 Ge (2 at 2.56, 1 at 2.65 and 2 at 2.80 Å), 4 Mn at 3.12 Å and 6 Ti at 3.15 Å", "Mn": "2 Mn at 2.57 Å, 6 Ge at 2.61 Å and 6 Ti at 3.12 Å", "Ge": "5 Ti (2 at 2.56, 1 at 2.65 and 2 at 2.80 Å), 4 Mn at 2.61 Å and 2 Ge at 3.00 Å"}, "lowest_mixture_of_other_formulas": [{"formula": "TiMnGe", "space_group": "P-62m", "share_of_atoms": 0.75, "formation_energy_eV_per_atom": -0.582, "structure_is_from": "the Materials Project"}, {"formula": "Ti5Ge4", "space_group": "Pnma", "share_of_atoms": 0.225, "formation_energy_eV_per_atom": -0.737, "structure_is_from": "the Materials Project"}, {"formula": "Ge", "share_of_atoms": 0.025}], "energy_above_that_mixture_meV_per_atom": 83}, "notes_on_the_results": {"notes": ["A non-collinear magnetic order, of which none was calculated, is likely to be lower.", "In its magnetic order, a distortion shifts atoms by up to 0.01 Å, which is averaged out in the structure that is given."]}, "run_times": {"relaxation_and_ground_state": ["The learned potential PET-OMat, first guess at the structure, which DFT may not use (16 atoms): 10 s on 4 vCPUs (AMD EPYC).", "r²SCAN single point, 7 runs (16 atoms): from 11 s (175 k-points, light settings) to 28 s (252 k-points, spin-polarised, light settings) on 4 vCPUs (AMD EPYC), summing to 2.3 min.", "r²SCAN single point, 16 runs (spin-polarised): from 12 s (16 atoms, 175 k-points, light settings) to 56 s (32 atoms, 245 k-points) on 16 vCPUs, summing to 8.8 min.", "r²SCAN relaxation, 6 runs (spin-polarised): from 25 s (16 atoms, 200 k-points, 7 steps) to 77 s (32 atoms, 108 k-points, 6 steps) on 16 vCPUs (AMD EPYC), summing to 4.2 min.", "r²SCAN single point with band energies (32 atoms, 245 k-points, bands at 70 k-points, spin-polarised): 1.9 min on 16 vCPUs (AMD EPYC).", "Together these used 4.1 vCPU-hours."]}}